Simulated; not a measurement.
{"formula": "Ba6Mg7H26", "space_group": "Immm", "property": "band gap", "method": {"name": "HSE06, without phonons or spin–orbit coupling, but for the values that name the coupling", "program": "dft", "known_error": "In our tests on 150 semiconductors to which it gave 1 to 4 eV, HSE06 missed the measured gap by 0.3 eV on average, and was up to about 1 eV too narrow in ionic ones."}, "notes": ["HSE06's band edges were sought on its k-mesh, at points where the ground state's bands lie at or near their edges, and where its own levels pointed to a narrower gap. So a place that symmetry doesn't fix is usually taken from those bands, and is only rough.", "Coordinates of k are in the reciprocal axes of the conventional cell."], "values": {"band_gap_eV": 3.99, "gap_type": "indirect", "valence_top_at": "near k = (0.56, 0.2, 0)", "conduction_bottom_at": "near k = (0, 0.53, 0)", "least_direct_gap_eV": 4.32, "least_direct_gap_at": "near k = (0.42, 0.01, 1)", "band_gap_with_spin_orbit_eV": 3.99}, "structure": {"cell": {"a": 5.779, "b": 11.901, "c": 14.907}, "sites": [["Ba", "4i", 0, 0, 0.144], ["Ba", "8l", 0, 0.2407, 0.3525], ["Mg", "2b", 0, 0.5, 0.5], ["Mg", "4f", 0.2546, 0.5, 0], ["Mg", "4g", 0, 0.2415, 0], ["Mg", "4j", 0.5, 0, 0.2813], ["H", "4i", 0, 0, 0.4108], ["H", "4j", 0.5, 0, 0.129], ["H", "4j", 0.5, 0, 0.4132], ["H", "8l", 0, 0.2244, 0.127], ["H", "8n", 0.2497, 0.1147, 0], ["H", "8n", 0.2645, 0.3378, 0], ["H", "16o", 0.2311, 0.3878, 0.2455]], "relaxed_in": "r²SCAN", "starting_structure": "a calculated one from the Materials Project"}, "ground_state": {"method": "r²SCAN", "program": "dft", "energy_above_hull_meV_per_atom": 0, "band_gap_eV": 3.55, "magnetic_order": "none"}, "notes_on_the_results": {"notes": ["Spin–orbit coupling doesn't change the gap in r²SCAN on this structure, and so is taken not to change HSE06's."]}, "run_times": {"this_property": ["HSE06 single point with band energies (39 atoms, 16 k-points, bands at 8 k-points): 35 s on 16 vCPUs (AMD EPYC).", "r²SCAN+SOC single point with band energies (39 atoms, 24 k-points, with a search for the band edges over many further k-points): 42 s on 16 vCPUs (AMD EPYC).", "Together these used 21 vCPU-minutes.", "Of these, the runs added for a study of the band edges with spin–orbit coupling (methods run: r²SCAN+SOC) used 11 vCPU-minutes.", "A calculation may also rest on runs that weren't added for it."]}}